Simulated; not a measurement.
{"formula": "Li2CaAt4", "space_group": "C2/m", "property": "refractive index and optical absorption", "method": {"name": "r²SCAN+rVV10 by independent particles, moved to HSE06's gap, without excitons, local fields, phonons or spin–orbit coupling", "program": "dft", "known_error": "In our tests on 54 crystals with direct gaps over 1.2 eV, it missed the refractive index measured below the gap by 3% on average, while Abbe numbers were about a quarter too high, and absorption near the edge was often only half the measured."}, "notes": ["If p, d or f levels of At form a band edge, spin–orbit coupling mixes them, which can shrink the spread between polarisations.", "The onsets rest on HSE06's gap, which is too narrow in such halides, and leave out excitons, which lower a real edge and so take back part of that error. In our tests on five, that gap lay from 1.5 eV under the measured edge of absorption to 0.3 above it.", "The remaining notes are on the crystal's structure and ground state.", "Nearly all the compounds of At from which the hull is built are copies of like elements' compounds, so a missing competing phase is likelier than usual.", "Spin–orbit coupling, left out unless a result names it, is strong in At. In our r²SCAN tests it raised four astatides' formation energies by 0.2 eV per At atom, lowered KAtF₄'s by as much, and narrowed the astatides' gaps by up to 0.9 eV.", "The gap in r²SCAN+rVV10 is typically 20 to 30% too narrow, by our tests.", "With spin–orbit coupling a gap in r²SCAN+rVV10 is usually too narrow, so it needn't be nearer the real one than the gap without."], "caution": "Some of these results are doubtful; see the notes after them.", "values": {"refractive_index_at_long_wavelengths": 2.13, "electronic_permittivity": 4.55, "refractive_index_at_589_nm": 2.23, "refractive_index_at_589_nm_by_polarisation": {"at 7° from c": 2.23, "along b": 2.23, "nearly perpendicular to the bc plane": 2.24}, "birefringence_at_long_wavelengths": 0.011, "birefringence_at_589_nm": 0.013, "abbe_number": 16, "onset_of_direct_absorption_at_1_per_μm_eV": 3.69, "onset_above_band_gap_eV": 0.12, "onset_of_direct_absorption_at_10_per_μm_eV": 4.45, "direct_absorption_at_589_nm_per_μm": 0, "efficiency_of_an_ideal_solar_cell_0.5_μm_thick_by_direct_absorption_percent": 0.7}, "structure": {"cell": {"a": 16.214, "b": 4.505, "c": 7.605, "beta": 115.75}, "sites": [["Li", "4i", 0.2667, 0, 0.3158], ["Ca", "2a", 0, 0, 0], ["At", "4i", 0.1236, 0, 0.4601], ["At", "4i", 0.3651, 0, 0.0315]], "relaxed_in": "r²SCAN+rVV10", "starting_structure": "a guess, made by putting other elements into another crystal's structure, with its cell estimated from like compounds, by learned potentials and a fit to DFT's volumes"}, "ground_state": {"method": "r²SCAN+rVV10", "program": "dft", "energy_above_hull_meV_per_atom": 26, "magnetic_order": "none"}, "notes_on_the_results": {"notes": ["Every transition is moved up by 0.19 eV, which makes the least direct gap 3.58 eV, as in HSE06. That is also its band gap.", "The transition across r²SCAN+rVV10's least direct gap, at Γ, is allowed: its Kane energy 2|p|²/m is 3.76 eV, as a mean over polarisations. Another strong transition lies only 0.13 eV higher, and isn't counted.", "Some polarisation reaches 1 per μm at 3.60 eV, and at 3.74 eV all of them do, a spread of 0.14 eV. The first polarisation lies at 15° from c and the last along b, 90° apart.", "Up to 11 eV, the mean ε₂, smoothed by 0.1 eV, has peaks of 8.0 at 5.2 eV, 7.7 at 5.8 eV and 7.4 at 6.7 eV.", "Spin–orbit coupling, which is left out, narrows the least direct gap by 0.96 eV, and may move the onsets by as much. The Abbe number would be lower, with the edge so near to blue light. A solar cell's efficiency could be far from this one.", "The remaining notes are on the crystal's structure and ground state.", "The crystal's relaxation moved far from the starting structure.", "The crystal's relaxation began from a learned potential's guess, far from the starting structure, from which it couldn't be completed."]}, "run_times": {"this_property": ["HSE06 single point with band energies (7 atoms, 36 k-points, bands at 4 k-points): 32 s on 16 vCPUs (Intel Xeon).", "r²SCAN+rVV10 single point with independent-particle optics, 2 runs (7 atoms, 64 k-points): 32 s (1 k-point for the optics, 23 empty bands) and 8.4 min (48 empty bands, k·p interpolation between the k-points) on 4 vCPUs (Intel Xeon).", "Together these used 44 vCPU-minutes."]}}